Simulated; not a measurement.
{"formula": "MnInZrTe3", "space_group": "Cmcm", "property": "magnetic ground state among collinear orders", "method": {"name": "r²SCAN+rVV10", "program": "dft", "known_error": "On metals of V to Ni other than oxides and halides in our tests, it told rightly whether a magnet has a net moment or is an antiferromagnet in 82 of 96, made strong magnets' net moments 14% too large on average, and gave moments to 13 of 22 that have no magnetic order. Its competing phases and elements may have used any of our builds. Put on one zero, their energies agreed within 0.13 meV per atom in nine of ten, but about one magnetic run in fifty ended in another state."}, "notes": ["The moments are spins alone, and a site's is that within a sphere whose radius is about 0.4 of its atom's shortest bond.", "A label such as Te1 counts that element's sites, in the structure's order.", "The values with spin–orbit coupling rest on a further run, with no atom moved and the spins started along c. All the others leave it out.", "Plain r²SCAN's moments in the antiferromagnetic metals that we tested were about right where the measured ones are large, but 1 to 2 μB too high where those are about 2 μB or less. Plain r²SCAN also gives moments, small or large, to many metals that have no magnetic order."], "caution": "Some of these results are doubtful; see the notes after them.", "structure": {"cell": {"a": 4.107, "b": 14.991, "c": 10.909}, "sites": [["Mn", "4c", 0, 0.4576, 0.25], ["In", "4c", 0, 0.7563, 0.25], ["Zr", "4a", 0, 0, 0], ["Te", "4c", 0, 0.0752, 0.25], ["Te", "8f", 0, 0.3619, 0.0446]], "relaxed_in": "r²SCAN+rVV10", "starting_structure": "a calculated one from the Open Quantum Materials Database"}, "values": {"magnetic_order": "antiferromagnetic", "kind_of_order_is_decided_in_this_method": false, "net_moment_μB_per_formula_unit": 0.0, "site_moments_μB": {"Mn": [4.03, -4.03], "Zr": [0.33, -0.33], "Te1": [0.03, -0.03]}, "with_spin_orbit": {"sizes_of_spin_moments_μB": {"Mn": 4.03, "Zr": 0.34}}, "without_it_on_the_same_k_points": {"sizes_of_spin_moments_μB": {"Mn": 4.04, "Zr": 0.34}}, "list_of_orders": [{"order": "the ground state's order (spins opposed in none of the Mn–Mn pairs at 4.11 Å, none at 5.59 Å and all at 7.79 Å)", "energy_meV_per_magnetic_atom": -1.0}, {"order": "parallel spins on Mn with Zr opposed", "energy_meV_per_magnetic_atom": 0}, {"order": "spins opposed in all of the Mn–Mn pairs at 4.11 Å, all at 5.59 Å and half at 7.79 Å", "energy_meV_per_magnetic_atom": 38}, {"order": "spins opposed in none of the Mn–Mn pairs at 4.11 Å, half at 5.59 Å and all at 7.79 Å", "energy_meV_per_magnetic_atom": 60}]}, "ground_state": {"method": "r²SCAN+rVV10", "program": "dft", "energy_above_hull_meV_per_atom": 58}, "notes_on_the_results": {"notes": ["By their coarse meshes of k-points, the list's energies can be several meV off.", "The magnetic order is undecided, since the lowest states are too close to rank with confidence. One of them has a net moment of 4.0 μB per formula unit, and the values are for another. Spins are parallel out to 6.95 Å, and opposed in all of the Mn–Mn pairs at 7.77 Å and in none at 8.21 Å. The spins form alternating (012) layers, 2.6 Å apart.", "This is the lowest state found from 11 collinear starts. The list's distances and energies, per Mn, are from rougher runs with fewer k-points, on the structure relaxed from parallel spins. With the two compared states relaxed and with the full k-points, this state lies 0.4 meV per Mn below the state whose large Mn spins are parallel. The list leaves out further states, from +62 up."]}}